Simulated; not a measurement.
{"formula": "InSn2Br5", "space_group": "I4/mcm", "property": "Seebeck coefficient against doping and temperature", "of": {"carriers": "holes"}, "method": {"name": "Boltzmann equation at a constant relaxation time, on r²SCAN's bands with spin–orbit coupling and without rVV10", "program": "The DFT code and BoltzTraP2 26.3.1", "known_error": "In our only tests with gaps over 1 eV in r²SCAN, on three oxides and TiCoSb, whose gaps reach 2.2 eV, it fell short of all 14 measured coefficients, typically by a third."}, "notes": ["BoltzTraP2 interpolated the bands from 268 k-points that symmetry leaves distinct, and misses further points near the edges by about 1 meV.", "Each mass is that of one parabolic band with as many holes and the same conductivity or Seebeck coefficient.", "The values without an axis are for grains of all orientations side by side.", "While one sign of carrier conducts, the coefficient depends on how the relaxation time changes with energy, and not on its length. The second set of values has scattering in proportion to the density of states, which in doped crystals missed measurements by more, nearly always falling short, and sometimes had the wrong sign.", "The highest power factor is sought among the dopings of 10¹⁷ to 10²¹ per cm³ that give the coefficient the carriers' own sign, and leave the Fermi level within 0.5 eV of the gap.", "Doping only moves the Fermi level in the static crystal's bands, which is crude at 10²¹ per cm³. Phonon drag and polarons are left out, and whether the crystal can be so doped or so heated isn't calculated.", "The remaining notes are on the crystal's structure and ground state.", "The gap of a halide in r²SCAN+rVV10 is typically 25 to 35% too narrow, by our tests."], "values": {"net_doping_per_cm3": [1e+18, 1e+19, 1e+20, 1e+21], "seebeck_coefficient_microvolt_per_K": {"300 K": [662, 463, 265, 76], "600 K": [717, 519, 320, 124], "900 K": [752, 553, 355, 158]}, "seebeck_coefficient_with_scattering_by_density_of_states_microvolt_per_K": {"300 K": [639, 440, 244, 49], "600 K": [689, 491, 292, 89], "900 K": [724, 525, 327, 128]}, "seebeck_coefficient_by_axis_microvolt_per_K": {"a": {"300 K": [664, 466, 267, 78], "600 K": [719, 521, 322, 125], "900 K": [753, 555, 356, 159]}, "c": {"300 K": [654, 455, 258, 71], "600 K": [711, 513, 314, 118], "900 K": [748, 550, 351, 155]}}, "conductivity_over_relaxation_time_1e18_per_ohm_m_s": {"300 K": [0.026, 0.26, 2.5, 22], "600 K": [0.02, 0.2, 2.0, 17], "900 K": [0.015, 0.15, 1.5, 13]}, "conductivity_over_relaxation_time_by_axis_1e18_per_ohm_m_s": {"a": {"300 K": [0.028, 0.28, 2.8, 25], "600 K": [0.023, 0.23, 2.2, 19], "900 K": [0.017, 0.17, 1.7, 14]}, "c": {"300 K": [0.021, 0.21, 2.0, 17], "600 K": [0.015, 0.15, 1.5, 12], "900 K": [0.011, 0.11, 1.1, 9.2]}}, "fermi_level_below_the_valence_band_top_eV": {"300 K": [-0.14, -0.08, -0.02, 0.08], "600 K": [-0.33, -0.21, -0.09, 0.06], "900 K": [-0.55, -0.37, -0.19, 0.01]}, "conductivity_mass_in_electron_masses": {"300 K": [1.1, 1.1, 1.1, 1.3], "600 K": [1.4, 1.4, 1.4, 1.7], "900 K": [1.9, 1.9, 1.9, 2.2]}, "seebeck_mass_in_electron_masses": {"300 K": [3.7, 3.7, 3.6, 2.6], "600 K": [2.8, 2.8, 2.8, 2.3], "900 K": [2.5, 2.5, 2.4, 2.2]}, "highest_power_factor_over_relaxation_time_1e10_W_per_m_K2_s": {"300 K": 22, "600 K": 31, "900 K": 33}, "doping_at_that_power_factor_per_cm3": {"300 K": 3e+20, "600 K": 5e+20, "900 K": 7e+20}, "seebeck_coefficient_at_that_power_factor_microvolt_per_K": {"300 K": 173, "600 K": 188, "900 K": 194}, "gap_of_these_bands_eV": 2.32}, "structure": {"cell": {"a": 8.277, "c": 14.22}, "sites": [["In", "4a", 0, 0, 0.25], ["Sn", "8h", 0.1742, 0.6742, 0], ["Br", "4c", 0, 0, 0], ["Br", "16l", 0.1605, 0.6605, 0.3602]], "relaxed_in": "r²SCAN+rVV10", "starting_structure": "a calculated one from the Materials Project"}, "ground_state": {"method": "r²SCAN+rVV10", "program": "dft", "energy_above_hull_meV_per_atom": 0, "magnetic_order": "none"}, "notes_on_the_results": {"notes": ["The bands have a gap of 2.32 eV, against a gap of 2.37 eV without spin–orbit coupling.", "Within 0.3 eV of their top, the valence bands have maxima at the zone-boundary point k = (0.5, 0.5, 0) (one valley), at Γ (one valley, 0.06 eV lower) and at a point near k = (0.32, 0.32, 1) (4 valleys, 0.15 eV lower). Here k is in the reciprocal axes of the conventional cell. Valleys with a barrier of under 15 meV between them count as one."]}, "run_times": {"this_property": ["r²SCAN single point, 2 runs (16 atoms): 11 s (3×3×3 k-mesh) and 11 s (75 k-points) on 4 vCPUs (AMD EPYC).", "r²SCAN single point with band energies (16 atoms, 3×3×3 k-mesh, bands at 38 k-points): 12 s on 16 vCPUs (AMD EPYC).", "r²SCAN single point with band energies, 2 runs (16 atoms, 3×3×3 k-mesh): 11 s (bands at 10 k-points) and 17 s (bands at 26 k-points) on 4 vCPUs (AMD EPYC).", "r²SCAN+SOC single point with band energies, 3 runs (16 atoms, 3×3×3 k-mesh): from 20 s (bands at 12 k-points) to 3.1 min (bands at 202 k-points) on 16 vCPUs (Intel Xeon), summing to 6.2 min.", "BoltzTraP2, band interpolation and Boltzmann transport (16 atoms, 14 bands, 268 irreducible k-points): 4 s on 4 vCPUs (AMD EPYC).", "BoltzTraP2, band interpolation and search for valleys (16 atoms, 14 bands, 268 irreducible k-points): 2 s on 4 vCPUs (AMD EPYC).", "Together these used 1.8 vCPU-hours."]}}